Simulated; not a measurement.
{"material": "amorphous Ti₇₄Ta₁₉Ba₇ oxide", "nominal_atomic_percent": {"Ba": 2.31, "O": 66.94, "Ta": 6.28, "Ti": 24.46}, "how_its_cells_were_made": "The learned potential PET-MAD-S 1.6 cooled 6 melts of about 98 atoms (starting temperature 3000 to 3400 K) at 67 to 76 K/ps, with its pressure corrected to DFT's, to 45% of their starting temperature, and then to 300 K in a few ps. VASP, in r²SCAN+rVV10 without spin, then relaxed each glass's atoms and volume at 0 K. Springs kept the hot anions from pairing. So fast a quench leaves more disorder than a real glass has, and the composition may really crystallise or unmix.", "cell": "Number 5 of 6. One cell's values scatter about the glass's.", "atoms_in_the_cell": {"Ba": 3, "O": 66, "Ta": 6, "Ti": 24}, "structure": {"method": "A learned potential's quench, last relaxed in r²SCAN+rVV10 by our DFT code.", "cubic_cell_side_angstrom": 10.729, "positions_angstrom": {"Ba": [[4.33, 5.11, 1.84], [4.66, 0.77, 5.07], [8.8, 0.98, 7.97]], "O": [[0.31, 9.36, 8.75], [3.98, 0.67, 2.28], [9.92, 10.15, 4.39], [3.93, 1.83, 8.67], [9.51, 7.26, 7.53], [6.27, 2.16, 1.18], [0.29, 2.62, 9.82], [2.87, 2.97, 3.3], [4.46, 6.57, 7.79], [0.49, 6.42, 1.8], [8.97, 5.19, 1.07], [0.62, 0.22, 6.61], [0.24, 1.41, 2.77], [7.39, 7.66, 0.98], [2.25, 5.49, 6.43], [3.75, 3.07, 0.07], [7.67, 10.05, 10.05], [7.17, 6.92, 5.64], [6.82, 4.98, 7.72], [6.34, 4.3, 5.21], [8.9, 6.38, 3.21], [3.55, 10.14, 7.14], [4.66, 4.21, 8.51], [1.08, 2.71, 5.32], [8.8, 5.08, 5.75], [10.4, 0.22, 0.17], [1.83, 9.94, 1.84], [8.95, 3.75, 3.57], [10.23, 3.46, 7.25], [5.78, 9.65, 1.07], [6.26, 2.04, 7.01], [3.22, 7.77, 1.61], [6.01, 6.55, 3.51], [1.31, 8.22, 10.71], [0.64, 3.67, 1.52], [7.32, 2.58, 9.54], [9.11, 4.72, 9.25], [7.09, 7.17, 8.77], [0.47, 4.79, 4.26], [8.12, 0.48, 2.05], [7.44, 9.01, 3.74], [9.51, 7.42, 10.26], [0.9, 5.91, 8.72], [3.89, 3.34, 5.88], [8.89, 2.67, 0.96], [6.74, 4.28, 2.65], [6.22, 4.66, 10.49], [4.1, 7.63, 5.49], [2.07, 0.4, 9.11], [5.9, 9.18, 6.18], [5.4, 9.31, 8.74], [2.99, 5.56, 4.03], [5.15, 7.31, 10.37], [3.13, 5.9, 10.04], [1.58, 7.9, 3.83], [9.44, 1.9, 5.31], [4.7, 9.2, 3.5], [2.07, 3.72, 8.52], [1.84, 1.41, 0.67], [5.44, 0.8, 10.04], [9.96, 8.66, 2.02], [1.5, 8.18, 6.43], [2.88, 8.36, 8.62], [6.78, 1.7, 4.03], [2.13, 0.48, 4.25], [3.5, 9.78, 10.65]], "Ta": [[0.36, 0.88, 4.87], [5.57, 3.67, 6.77], [7.51, 2.5, 2.63], [7.5, 5.4, 4.11], [10.4, 4.88, 2.5], [5.93, 8.19, 4.5]], "Ti": [[4.54, 8.46, 7.28], [2.43, 6.97, 5.19], [5.66, 5.88, 9.09], [2.77, 5.39, 8.23], [9.03, 7.1, 1.28], [2.47, 3.99, 4.83], [10.05, 3.63, 5.39], [0.08, 4.13, 8.77], [4.07, 10.65, 9.06], [2.31, 1.36, 2.59], [6.7, 8.4, 10.13], [1.27, 10.2, 10.61], [10.6, 1.92, 0.97], [8.02, 4.0, 10.48], [5.32, 2.69, 9.88], [10.65, 7.53, 8.94], [1.3, 8.13, 2.11], [3.15, 7.7, 10.35], [6.79, 0.32, 0.59], [1.64, 9.61, 7.44], [8.89, 9.79, 3.0], [8.08, 6.26, 7.07], [4.0, 9.63, 1.82], [2.4, 2.29, 9.73]]}}, "density": {"method": "The volume that VASP's r²SCAN+rVV10 gave after the learned potential's quench.", "known_error": "It was 4% from the measured density (root mean square) in 45 oxide glasses and dense films.", "g_per_cm3": 4.98}, "thermal_conductivity": {"method": "Calculated by the harmonic theory of Allen and Feldman, in r²SCAN+rVV10 without spin, by our plane-wave PAW DFT code. That relaxed the cell's atoms again at its volume, to 0.003 eV/Å, and found its force constants by perturbation theory, at 500 eV and Γ. They were interpolated to 4×4×4 wavevectors, with the long-ranged forces of the Born charges. A mode's diffusivity sums its couplings to the others by the heat flux, and we gave that sum's delta function a Gaussian's standard deviation of 1.2 meV, which is four spacings of the lower half of the modes. The modes have Bose–Einstein statistics, and the structure is frozen at every temperature. Anharmonicity, the long free paths of sound waves, any electrons' heat and a film's interfaces are left out.", "known_error": "It usually reads low, and it failed its check on films. For about 55 bulk oxide glasses at room temperature, it gave a median 0.8 of the measured value, and 0.65 to 1.1 for eight in ten. About a quarter of those were measured as diffusivities, which we multiplied by our own heat capacities. For 19 oxide and nitride films the median was 0.8 too, but that range was 0.5 to 1.6, and it predicted the changes between one laboratory's films no better than assuming none. In–Zn and In–Ga–Zn oxides read 0.45 to 0.75, and no oxide of Hf or Zr could be checked. Other temperatures are nearly unchecked, and the cold values can be much lower still, as Si₃N₄'s was at 100 K.", "at_300_k_w_per_m_k": 0.895, "along_x_y_and_z_at_300_k_w_per_m_k": [0.858, 0.933, 0.894], "by_temperature_w_per_m_k": {"100 K": 0.407, "150 K": 0.588, "200 K": 0.724, "250 K": 0.823, "300 K": 0.895, "400 K": 0.987, "500 K": 1.04, "600 K": 1.07}}, "dielectric_response": {"method": "Perturbation theory in r²SCAN+rVV10 by our DFT code, on a shifted 2×2×2 mesh, with the ions' part from the harmonic modes at Γ. One soft mode can dominate that part in a cell.", "known_error": "These weren't themselves checked against measurements. In 356 oxide cells both constants were a median 2% above those of a method in VASP, whose static constant erred by about 25% against measured oxides. That one was 1.6 to 1.8 times too high for five of nine films with much La or Zr, and only 0.4 to 0.6 of the four highest measured constants, those of Nb₂O₅, SrTa₂O₆, LaLuO₃ and a bismuth borate.", "electronic_dielectric_constant": 4.99, "static_dielectric_constant": 28.8, "mean_born_charges_e": {"Ba": 2.97, "O": -2.58, "Ta": 6.23, "Ti": 5.17}}, "run_times": ["r²SCAN+rVV10 relaxation, perturbation theory with a field and Allen–Feldman sums in our DFT code (99 atoms): 681 s on 16 vCPUs (AMD EPYC)."]}